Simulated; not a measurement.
{"formula": "CoBO3", "space_group": "R-3c", "property": "self-trapping of a carrier as a small polaron", "of": {"carrier": "electron"}, "method": {"name": "r²SCAN supercell at one k-point, searched from several distortions in PBEsol, with the carrier's self-interaction avoided by taking its energy from an orbital of the distorted, neutral cell and its forces from a run with a twentieth of it, and corrected for the cell's size", "program": "VASP 6.6.1, with our DFT code for the permittivities, and pydefect 0.10.1 for the correction", "known_error": "In 34 cases in oxides and halides, of which only three were free holes, it agreed with measurement on whether a carrier traps itself."}, "notes": ["The remaining notes are on the crystal's structure and ground state.", "The gap in r²SCAN is typically 20 to 30% too narrow, by our tests."], "values": {"trapping_energy_eV": null}, "structure": {"cell": {"a": 4.448, "c": 13.652}, "sites": [["Co", "6b", 0, 0, 0], ["B", "6a", 0, 0, 0.25], ["O", "18e", 0.3086, 0, 0.25]], "relaxed_in": "r²SCAN", "starting_structure": "a calculated one from the Open Quantum Materials Database"}, "ground_state": {"method": "r²SCAN", "program": "our DFT code", "energy_above_hull_meV_per_atom": 42, "magnetic_order": "none"}, "notes_on_the_results": {"notes": ["The supercell has 110 atoms, and its images lie 9.5 Å apart. In that cell, at one mean-value k-point, away from Γ, VASP relaxed two starting distortions with PBEsol, in which none gave a state that counts as trapped, and then the likeliest of them with r²SCAN. In r²SCAN, at that k-point, the undistorted cell's lowest empty orbital is 85% on Co and 12% on O, counting only what lies within spheres about the atoms, which would miss much of it if it is s-like. The electron's level is the energy of the lowest empty orbital of the distorted, neutral cell.", "Self-trapping energy: not settled, since an electron can make low-spin Co high-spin, which this method can't follow. In LiCoO₂, it binds one by only 0.3 eV, where HSE06 gives 1.35 (Hoang and Johannes, 2014).", "No starting structure that finished left the electron localised."]}, "run_times": {"this_property": ["Our DFT code, r²SCAN single point (10 atoms, 100 k-points): 5 s on 4 vCPUs (Intel Xeon).", "Our DFT code, r²SCAN DFPT Γ-point phonons, permittivity and Born charges with their ground state (10 atoms, 320 k-points, further k-points of its own for the field's response): 26 s on 16 vCPUs (Intel Xeon).", "pydefect, finite-size charge corrections: 3 s on 4 vCPUs (AMD EPYC)."]}}